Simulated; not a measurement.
{"formula": "GaPSeS3", "space_group": "P1", "property": "point defect", "of": {"defect": "Se vacancy"}, "method": {"name": "HSE06 supercell at one k-point, with the atoms held where r²SCAN left them after a search in PBEsol, and corrected for its size", "program": "VASP 6.6.1, with our DFT code for the band gap and the permittivities, and pydefect 0.10.1 for the correction", "known_error": "Seven anion vacancies' levels were 0.5 eV from measured ones on average."}, "notes": ["Charges from +2 to −2 were calculated, in a supercell of 48 atoms whose images lie 11.2 Å apart. There, at one mean-value k-point, away from Γ, VASP relaxed 14 defect structures with PBEsol, and then, with r²SCAN, the best at each charge that the defect held. A relaxation stops, often at its first step in the second functional, once it is predicted to gain under 4 meV more in the first or 8 meV in the second, and that gain is counted. One that runs out of steps may have up to 50 meV left. The size correction (after Kumagai and Oba) uses a static permittivity of 7.6 to 9.2 by axis.", "Only the nearest neighbours are listed, so longer bonds may be left out.", "The remaining notes are on the crystal's structure and ground state.", "The gap in r²SCAN is typically 20 to 30% too narrow, by our tests."], "caution": "Some of these results are doubtful; see the notes after them.", "values": {"host_band_gap_eV": 3.14, "stable_charges": [2, 1, 0, -1, -2], "transition_levels": [{"charges": "+2/+1", "above_valence_band_eV": 0.59, "below_conduction_band_eV": 2.54}, {"charges": "+1/0", "above_valence_band_eV": 0.89, "below_conduction_band_eV": 2.25}, {"charges": "0/-1", "above_valence_band_eV": 2.15, "below_conduction_band_eV": 0.99}, {"charges": "-1/-2", "above_valence_band_eV": 2.3, "below_conduction_band_eV": 0.83}]}, "structure": {"cell": {"a": 5.611, "b": 5.718, "c": 5.937, "alpha": 117.49, "beta": 118.06, "gamma": 90.1}, "sites": [["Ga", "1a", 0, 0, 0], ["P", "1a", 0.2567, 0.7616, 0.5057], ["Se", "1a", 0.8854, 0.4092, 0.2509], ["S", "1a", 0.1543, 0.0935, 0.7446], ["S", "1a", 0.3552, 0.8577, 0.2605], ["S", "1a", 0.5937, 0.6569, 0.7444]], "relaxed_in": "r²SCAN", "starting_structure": "a calculated one from the Open Quantum Materials Database"}, "ground_state": {"method": "r²SCAN", "program": "our DFT code", "energy_above_hull_meV_per_atom": 3, "magnetic_order": "none"}, "notes_on_the_results": {"notes": ["VASP then ran HSE06 on five of the defect's structures and on the perfect cell, with the atoms held. Those are the states that were stable in r²SCAN or might become so, and the hybrid hasn't tested any other charge. The valence-band top is the perfect cell's highest level, moved by r²SCAN's step from its k-point to the true top, and the gap of 3.1 eV is HSE06's by our DFT code.", "As the Fermi level rises through the gap, the defect's charge goes from +2 to +1, then 0, then −1, then −2. (+2/+1) lies 0.59 eV above the valence-band top and 2.54 eV below the conduction-band bottom. (+1/0) lies 0.89 eV above the valence-band top and 2.25 eV below the conduction-band bottom. (0/−1) lies 2.15 eV above the valence-band top and 0.99 eV below the conduction-band bottom. (−1/−2) lies 2.30 eV above the valence-band top and 0.83 eV below the conduction-band bottom.", "Counting from the valence-band top, the study from r²SCAN's energies, in the same gap, has (+2/+1) at 0.60 eV; (+1/0) at 0.83 eV; (0/−1) at 2.04 eV; (−1/−2) at 2.30 eV.", "At a charge of +2, one Ga atom nearby moves 1.2 Å away from the site, and then has 3 S at 2.24 to 2.30 Å and 1 Se at 2.64 Å. At a charge of +1, with one unpaired electron and 70% of the atoms' spin on one P and two S, one Ga atom nearby moves 1.3 Å away from the site, and then has 3 S at 2.24 to 2.30 Å and 1 Se at 2.64 Å. At a charge of 0, its nearest P (at first 2.21 Å away) moves about 0.3 Å inwards, and its nearest Ga (at first 2.41 Å away) moves about 0.35 Å inwards. At a charge of −1, with one unpaired electron and 47% of the atoms' spin on one Ga, its nearest P (at first 2.21 Å away) moves about 0.25 Å inwards, and its nearest Ga (at first 2.41 Å away) moves about 0.3 Å inwards. At a charge of −2, its nearest P (at first 2.21 Å away) moves about 0.15 Å inwards, and its nearest Ga (at first 2.41 Å away) moves about 0.6 Å inwards.", "The charge −1 is stable by only 0.07 eV, which is within this method's error, so it may not be stable at all. HSE06 often makes so wide a gap too narrow, by a few tenths of an eV or, in the widest, by over 2 eV, so levels may lie further from one edge or both than is given, and one just inside the true gap may be missed."]}, "run_times": {"this_property": ["Our DFT code, r²SCAN single point (6 atoms, 4×4×4 k-mesh): 14 s on 4 vCPUs (Intel Xeon).", "Our DFT code, HSE06 single point with band energies (6 atoms, 4×4×4 k-mesh, bands at 2 k-points): 35 s on 16 vCPUs (AMD EPYC).", "Our DFT code, r²SCAN single point with band energies (6 atoms, 5×5×5 k-mesh, bands at 4 k-points): 23 s on 4 vCPUs (Intel Xeon).", "Our DFT code, r²SCAN DFPT Γ-point phonons, permittivity and Born charges with their ground state (6 atoms, 120 k-points, further k-points of its own for the field's response): 30 s on 16 vCPUs (AMD EPYC).", "pydefect, finite-size charge corrections, 18 runs: 2 to 3 s each on 4 vCPUs, summing to 45 s.", "Its runs, timed or not, include those on the perfect crystal, and the semilocal search for the defect's structures."]}}